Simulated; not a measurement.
{"formula": "K2Bi8Se13", "space_group": "C2/m", "property": "spin–orbit splittings at the band edges", "method": {"name": "r²SCAN with spin–orbit coupling", "program": "dft", "known_error": "In our tests on 11 semiconductors with no atom heavier than tellurium, r²SCAN's split-off energies were typically 5% under the measured ones (in Carrier and Wei, arXiv:cond-mat/0403409), while its gaps are usually too narrow, and its spin splittings have had only one test against measurement (Sakano et al., arXiv:1205.3005)."}, "notes": ["The bands, and so the gap, were made self-consistent with spin–orbit coupling, with no atom moved.", "The crystal has an inversion, which with time reversal keeps every level twofold, so no band's spins are split.", "Coordinates of k are in the reciprocal axes of the conventional cell.", "The remaining notes are on the crystal's structure and ground state.", "Without spin–orbit coupling, the gap in r²SCAN+rVV10 of a compound of Pb, Bi or Po can be far wider than the real one, as it is in PbTe and Bi₂Te₃.", "With spin–orbit coupling a gap in r²SCAN+rVV10 is usually too narrow, so it needn't be nearer the real one than the gap without."], "caution": "Some of these results are doubtful; see the notes after them.", "values": {"r²SCAN_gap_without_the_coupling_eV": 1.09, "r²SCAN_gap_with_the_coupling_eV": 0.54, "valence_top_at": "near k = (0.17, 0, 0.25)", "conduction_bottom_at": "zone-boundary point k = (1, 0, 0)", "valence_spin_splitting_meV": 0, "valence_spin_splitting_coefficient_α_eV_Å": 0, "conduction_spin_splitting_meV": 0, "conduction_spin_splitting_coefficient_α_eV_Å": 0}, "measured": ["Measured on K2Bi8Se13 (phase not stated): band gap 0.76 eV.", "Measured on K2Bi8Se13 (β, P21/m): optical gap 0.54 eV (approximate value, optical)."], "structure": {"cell": {"a": 27.205, "b": 4.165, "c": 12.14, "beta": 91.83}, "sites": [["K", "4i", 0.4135, 0, 0.4488], ["Bi", "4i", 0.0751, 0, 0.2057], ["Bi", "4i", 0.1888, 0, 0.9532], ["Bi", "4i", 0.2813, 0, 0.6329], ["Bi", "4i", 0.4411, 0, 0.121], ["Se", "2a", 0, 0, 0], ["Se", "4i", 0.111, 0, 0.7706], ["Se", "4i", 0.1405, 0, 0.3827], ["Se", "4i", 0.2544, 0, 0.1431], ["Se", "4i", 0.2915, 0, 0.4114], ["Se", "4i", 0.3703, 0, 0.929], ["Se", "4i", 0.4819, 0, 0.6975]], "relaxed_in": "r²SCAN+rVV10", "starting_structure": "a calculated one from the Materials Project"}, "ground_state": {"method": "r²SCAN+rVV10", "program": "dft", "energy_above_hull_meV_per_atom": 0, "magnetic_order": "none"}, "notes_on_the_results": {"notes": ["In so narrow a gap the coupling may have inverted the bands, which this calculation doesn't check.", "Without the coupling, neither edge is a threefold level that lies clear of the other bands, so no split-off energy is given.", "The remaining notes are on the crystal's structure and ground state.", "Learned potentials relaxed some other structures of this formula and put them higher, and DFT didn't calculate them, so one may still be lower.", "The ground state's band edges weren't searched for again with spin–orbit coupling, so its gap with that may be too wide."]}, "run_times": {"this_property": ["r²SCAN single point (23 atoms, 20 k-points): 19 s on 4 vCPUs (Intel Xeon 6975P-C).", "r²SCAN single point (23 atoms, 60 k-points): 12 s on 16 vCPUs (AMD EPYC).", "r²SCAN single point with band energies, 4 runs (23 atoms, 20 k-points): from 17 s (bands at 29 k-points) to 25 s (bands at 44 k-points) on 16 vCPUs (AMD EPYC), summing to 81 s.", "r²SCAN+SOC single point with band energies (23 atoms, 20 k-points, with a search for the band edges over many further k-points): 58 s on 16 vCPUs (AMD EPYC).", "Together these used 42 vCPU-minutes."]}}